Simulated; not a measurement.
{"formula": "PbCoPuO6", "space_group": "P-31c", "property": "band gap", "method": {"name": "HSE06, without phonons or spin–orbit coupling", "program": "dft", "known_error": "We have no test on such magnets, and in our tests on four magnetic dioxides of actinides HSE06 missed the measured gap by 0.3 eV on average."}, "notes": ["If this gap lies between the filled and the empty d levels of Co, HSE06 may overstate it, since in pyrite it sets such levels over 1 eV farther apart than GW does (Zhang and Jiang, 2021, Front. Chem. 9, 747972).", "Spin–orbit coupling, which is left out, may narrow this gap.", "In our tests on 186 insulators with lead, it took 0.3 eV off the gap in the median, and up to 1.4.", "The remaining notes are on the crystal's structure and ground state.", "A partly filled 5f shell has several states in r²SCAN, and a calculation can end in one that is up to 0.1 eV per atom above the lowest, with another gap and another ranking of the magnetic orders.", "r²SCAN puts the filled 5f levels of plutonium too high and the empty ones too low, so the real gap may be much wider than r²SCAN's, as it was by 1.5 to 2 eV in our tests of three dioxides.", "r²SCAN+U can choose the wrong magnetic order, or give one to a crystal that really has none."], "caution": "The crystal's structure or ground state is in some doubt; see the notes after the results.", "structure": {"cell": {"a": 5.129, "c": 10.995}, "sites": [["Pb", "2b", 0, 0, 0], ["Co", "2c", "1/3", "2/3", 0.25], ["Pu", "2d", "2/3", "1/3", 0.25], ["O", "12i", 0.0134, 0.3728, 0.151]], "relaxed_in": "r²SCAN+U (U = 2.3 eV on Co)", "starting_structure": "a calculated one from the Alexandria database"}, "values": {"band_gap_eV": 2.31, "gap_type": "direct", "valence_top_at": "M", "conduction_bottom_at": "M", "least_direct_gap_eV": 2.31, "band_gap_with_spin_orbit_eV": null, "sizes_of_the_largest_moments_within_atomic_spheres_μB": {"Pu": 1.4, "O": 0.1}}, "ground_state": {"method": "r²SCAN+U", "program": "dft", "energy_above_hull_meV_per_atom": 89, "band_gap_eV": 1.35, "band_gap_with_spin_orbit_eV": 1.04, "magnetic_order": "antiferromagnetic"}, "notes_on_the_results": {"notes": ["The conduction bands are as low at L, to within 0.01 eV.", "HSE06 with spin–orbit coupling isn't set up here for magnets. The change that the coupling makes in r²SCAN+U would leave a gap of 2.00 eV, but what it does to this partly filled shell there needn't hold in HSE06.", "The remaining notes are on the crystal's structure and ground state.", "The ground state's moments on plutonium are the spins alone, without the orbital moments that spin–orbit coupling brings. The real moments on plutonium, and their order, may be quite different, or they may vanish."]}, "run_times": {"this_property": ["HSE06 single point with band energies (18 atoms, 32 k-points, bands at 1 k-point, spin-polarised): 1.8 min on 16 vCPUs (AMD EPYC).", "PBEsol+U single point, 2 runs (18 atoms, 12 k-points, spin-polarised): 18 to 29 s each on 4 vCPUs (Intel Xeon).", "PBEsol+U search for the lowest filling of the orbitals (18 atoms, 12 k-points, spin-polarised, light settings): 2.4 min on 4 vCPUs (Intel Xeon).", "HSE06 single point (18 atoms, 32 k-points, spin-polarised): 66 s on 16 vCPUs (AMD EPYC).", "Together these used 59 vCPU-minutes."]}}